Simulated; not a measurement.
{"formula": "Cu2(PO4)(OH)", "space_group": "P2_1/c", "property": "altermagnetism and spin splitting", "method": {"name": "r²SCAN+U (U = 3 eV on Cu)", "program": "dft", "known_error": "Its classing of a given order agreed with a second analysis for all 137 antiferromagnets in our tests, so it is as sure as the calculated order and structure."}, "notes": ["The remaining notes are on the crystal's structure and ground state.", "In our tests on ten oxides and oxychlorides of divalent Cu, the gap in r²SCAN with a U missed measured ones by 0.4 eV on average, and was from 1.0 too narrow to 0.4 too wide.", "r²SCAN+U can choose the wrong magnetic order, or give one to a crystal that really has none."], "structure": {"cell": {"a": 5.887, "b": 8.387, "c": 9.964, "beta": 126.12}, "sites": [["Cu", "4e", 0.1258, 0.126, 0.1376], ["Cu", "4e", 0.2478, 0.5018, 0.9983], ["H", "4e", 0.4118, 0.2102, 0.4224], ["P", "4e", 0.2395, 0.7483, 0.2333], ["O", "4e", 0.1103, 0.7291, 0.8278], ["O", "4e", 0.1349, 0.5879, 0.1341], ["O", "4e", 0.1379, 0.6161, 0.6027], ["O", "4e", 0.3772, 0.1034, 0.376], ["O", "4e", 0.4406, 0.2493, 0.6454]], "relaxed_in": "r²SCAN+U (U = 3 eV on Cu)", "starting_structure": "a measured one from the Crystallography Open Database"}, "values": {"is_altermagnet": false, "largest_spin_moment_within_a_sphere_μB": 0.75, "best_other_order_less_best_altermagnet_meV_per_magnetic_atom": -0.9}, "ground_state": {"method": "r²SCAN+U", "program": "dft", "energy_above_hull_meV_per_atom": 0, "magnetic_order": "antiferromagnetic"}, "notes_on_the_results": {"notes": ["In the calculated order, spins are opposed in half of the Cu2–Cu2 pairs at 2.94 Å and in all of the Cu1–Cu1 pairs at 3.06 Å. An element's sites are numbered as they come in the structure. The real crystal's pattern can be another.", "It isn't an altermagnet, since a translation takes one spin's atoms to the other's, which makes the two spins' bands the same at every k-point. Of the orders that were searched, the best altermagnet lies 0.9 meV per Cu higher. That compares the best order of each sort on the structure and k-points of the search's rougher runs, and so leaves out what each gains by relaxing.", "The remaining notes are on the crystal's structure and ground state.", "The crystal's relaxation began in space group Pnnm with 36 atoms in the primitive cell, and didn't keep that symmetry."]}}